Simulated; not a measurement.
{"formula": "KCu4AsS4", "space_group": "P2_1", "property": "the gap and the moments in a hybrid functional", "method": {"name": "a hybrid functional, starting from the crystal as relaxed in r²SCAN", "program": "dft", "settings": {"hybrid": "B3LYP"}, "run_in": "B3LYP", "as_run": ["The DFT code calculated the crystal as relaxed in r²SCAN, with no atom moved, in B3LYP, which has 20% exact exchange at every range, with parameters fitted to molecules."], "in_general": "Bands and any moments are made self-consistent in the hybrid from the ground state's magnetic order, with atoms held and without spin–orbit coupling. The less a crystal screens, the more exact exchange it needs. In our tests against 125 nonmagnetic solids' measured gaps, HSE06 was mostly nearer where PBE0 gave under 5 eV, which averaged 0.5 too wide. PBE0 was nearer above. Beyond 6.5 eV both fell short. The DFT code gives the levels and the moments, and our own scripts find the band edges among them."}, "notes": ["The DFT code calculated the crystal as relaxed in r²SCAN, with no atom moved, in B3LYP, which has 20% exact exchange at every range, with parameters fitted to molecules."], "values": {"band_gap_by_B3LYP_in_eV": 2.68}, "structure": {"cell": {"a": 6.498, "b": 6.388, "c": 9.571, "beta": 102.97}, "sites": [["K", "2a", 0.1749, 0, 0.1363], ["Cu", "2a", 0.1347, 0.4907, 0.3889], ["Cu", "2a", 0.2065, 0.143, 0.5462], ["Cu", "2a", 0.4242, 0.1156, 0.8739], ["Cu", "2a", 0.48, 0.8543, 0.514], ["As", "2a", 0.3014, 0.6392, 0.7474], ["S", "2a", 0.0375, 0.4421, 0.6017], ["S", "2a", 0.1138, 0.9059, 0.8082], ["S", "2a", 0.3438, 0.4379, 0.9481], ["S", "2a", 0.4391, 0.622, 0.341]], "relaxed_in": "r²SCAN", "starting_structure": "a measured one from the Crystallography Open Database"}, "notes_on_the_results": {"notes": ["Band gap (B3LYP): 2.68 eV, indirect, from a point near k = (0.15, 0, −0.1) to the zone-boundary point k = (0, 0, 0.5). The least direct gap is 2.73 eV, at the zone-boundary point k = (0, 0, 0.5). r²SCAN's own gap is 1.43 eV, and its least direct gap is 1.47 eV. Here k is in the reciprocal axes of the conventional cell."]}, "run_times": {"this_calculation": ["B3LYP single point with band energies (20 atoms, 48 k-points, bands at 7 k-points): 92 s on 32 vCPUs (Intel Xeon)."]}}